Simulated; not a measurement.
{"formula": "SrMgF4", "space_group": "Cmc2_1", "property": "point defect", "of": {"defect": "Sr on Mg's site"}, "method": {"name": "r²SCAN supercell at one k-point, searched from several starting structures in PBEsol, corrected for its size, and set against HSE06's band edges", "program": "VASP 6.6.1, with our DFT code for the band edges and the permittivity, and pydefect 0.10.1 for the correction", "known_error": "This sort of defect wasn't checked systematically, but donors' levels deeper than 0.1 eV were 0.4 eV from measured ones on average, and anion vacancies' 0.6 eV; formation energies were 0.5 eV off for Schottky and Frenkel pairs, nearly all in halides, and a like calculation of neutral oxygen vacancies was 0.8 eV off."}, "notes": ["Charges from +2 to −2 were calculated, in a supercell of 72 atoms whose images lie 10.9 Å apart. There, at one mean-value k-point, away from Γ, VASP relaxed 20 defect structures with PBEsol, and then, with r²SCAN, the best at each charge that the defect held. A relaxation stops, often at its first step in the second functional, once it is predicted to gain under 4 meV more in the first or 8 meV in the second, and that gain is counted. One that runs out of steps may have up to 50 meV left. The size correction (after Kumagai and Oba) uses a static permittivity of 6.8 to 16.4 by axis.", "An electron that might trap itself beside it wasn't sought. Only the nearest neighbours are listed, so longer bonds may be left out.", "The remaining notes are on the crystal's structure and ground state.", "The gap of a halide in r²SCAN is typically 25 to 35% too narrow, by our tests."], "caution": "Some of these results are doubtful; see the notes after them.", "values": {"stable_charges": null, "transition_levels": null, "formation_energy_with_fermi_level_at_valence_band_top_eV": null, "formation_energy_with_fermi_level_in_mid_gap_eV": null}, "structure": {"cell": {"a": 3.942, "b": 14.403, "c": 5.61}, "sites": [["Sr", "4a", 0, 0.1578, 0], ["Mg", "4a", 0, 0.4156, 0.0532], ["F", "4a", 0, 0.0844, 0.5743], ["F", "4a", 0, 0.2984, 0.2457], ["F", "4a", 0, 0.3384, 0.7684], ["F", "4a", 0, 0.4659, 0.3888]], "relaxed_in": "r²SCAN", "starting_structure": "a measured one from the Crystallography Open Database"}, "ground_state": {"method": "r²SCAN", "program": "our DFT code", "energy_above_hull_meV_per_atom": 18, "magnetic_order": "none"}, "notes_on_the_results": {"notes": ["The band edges are HSE06's, by our DFT code, 9.1 eV apart. Aligned by the mean electrostatic potential, HSE06's valence-band top lies 1.08 eV below r²SCAN's, and its conduction-band bottom 0.30 eV above r²SCAN's, whose gap is 7.75 eV with the supercell's settings. Unless it is said below, a deep level stays put while those edges move, so its depth changes by that edge's shift.", "The defect's levels aren't settled, since at a charge of +2 the whole cell rearranged. Started from the same rearrangement, the perfect supercell gains nothing that matters in PBEsol, so the rearrangement is the defect's own, and reaches too far for this cell.", "The study goes on without counting those runs of the defect, so none of the numbers below is settled. As the Fermi level rises through the gap, the defect's charge goes from +1 to 0, then −1. (+1/0) lies 2.59 eV above the valence-band top and 6.53 eV below the conduction-band bottom: its hole traps itself on a pair of F that were 2.58 Å apart. That comes from the closed shell's own orbital, counted from the band edge, which avoids the self-interaction that spreads such a carrier. This level moves with that edge, so HSE06's shift is no part of its depth. This study doesn't try the perfect crystal, which may trap a hole as deeply by itself. (0/−1) lies 8.88 eV above the valence-band top and 0.25 eV below the conduction-band bottom.", "At a charge of 0, it has 6 F at 2.24 to 2.43 Å, where Mg had 6 F at 1.94 to 2.02 Å, and one F atom has moved 0.8 Å off its site. At a charge of −1, with one unpaired electron and 53% of the atoms' spin on two Sr, it has 6 F at 2.26 to 2.46 Å, where Mg had 6 F at 1.94 to 2.02 Å, and lies 0.3 Å off the site, and one F atom has moved 1.2 Å off its site. At a charge of +1 the defect has the trapped hole. It is shared by two F, which close from 2.58 to 1.92 Å and hold 52% and 44% of its orbital.", "Formation energy, not settled: 2.01 eV with the Fermi level in mid-gap (−0.58 eV at the valence-band top and 1.76 eV at the conduction-band bottom), under the conditions of growth that favour the defect most, with chemical potentials, counted from the elements at 0 K, of −1.22 eV for Sr and 0.00 eV for Mg, in equilibrium with solid MgF₂ from the Materials Project and solid SrF₂ from the Materials Project. Where the energy is below zero, the defect would form until it had moved the Fermi level. These energies put the crystal 18 meV per atom above its competing phases of other formulas, which is within the functional's error, so it is taken as level with them, which narrows the chemical potentials' range or fixes them.", "At a charge of +1 the defect can capture an electron from the conduction-band bottom, which frees 6.53 eV. Its luminescence isn't settled, since its levels aren't, so these numbers are only for information. The atoms then move, by 9.4 amu^½ Å in mass-weighted distance, and give 2.94 eV to phonons, so the emission peaks at 3.59 eV. Of that relaxation, 0.70 eV is the correction for the cell's size, mostly for the ions' polarisation beyond it. The motion and its forces are only those within the cell. By the forces that set off that motion, the phonons' mean energy is 57 meV, and so the Huang–Rhys factor is 52. That makes the band 0.96 eV wide at half its height in the cold, and 1.08 eV at 300 K. The two states' parabolas cross 1.1 eV up, which is the classical barrier to capture without light. Any error in HSE06's gap passes into these energies.", "At a charge of +2 and −2 at least one starting structure didn't settle, or rearranged the whole cell, and is left out.", "These further numbers aren't settled. A state at a charge of +2 isn't counted, since the whole cell rearranged. If it is counted, then by r²SCAN's own states, at +2, +1, 0, −1 and −2, without the trapped one, (+2/0) lies 0.55 eV above the valence-band top.", "Another form of this crystal is 2 meV per atom lower, so this one may be unstable to a distortion that this supercell can't hold."]}, "run_times": {"this_property": ["Our DFT code, r²SCAN single point (12 atoms, 60 k-points): 10 s on 4 vCPUs (AMD EPYC).", "Our DFT code, HSE06 single point with band energies (12 atoms, 36 k-points, bands at 3 k-points): 34 s on 16 vCPUs (AMD EPYC).", "Our DFT code, r²SCAN single point with band energies (12 atoms, 144 k-points, bands at 4 k-points): 12 s on 4 vCPUs (AMD EPYC).", "Our DFT code, r²SCAN DFPT Γ-point phonons, permittivity and Born charges with their ground state (12 atoms, 60 k-points, further k-points of its own for the field's response): 22 s on 16 vCPUs (AMD EPYC).", "pydefect, finite-size charge corrections, 33 runs: 2 to 5 s each on 4 vCPUs, summing to 74 s.", "Its runs, timed or not, include those on the perfect crystal, and any on an element, but not those behind its hull of competing phases."]}}